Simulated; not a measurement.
{"formula": "CuAl2Cr3Se8", "space_group": "R3m", "property": "electronic permittivity and Born charges", "method": {"name": "HSE06 perturbation theory, with the ions held, on the structure from r²SCAN, in its magnetic order", "program": "dft", "known_error": "In our tests of HSE06 on 15 magnetic insulators, beside four in which it gave no value or didn't finish, the electronic permittivity was typically 6% from the measured one, and no crystal's mean error was much over 10%, except in two compounds of Eu, whose values were 20 and 51% too high."}, "notes": ["The structure's stability wasn't tested in HSE06.", "The remaining notes are on the crystal's structure and ground state.", "r²SCAN can choose the wrong magnetic order, or give one to a crystal that really has none."], "caution": "Some of these results are doubtful; see the notes after them.", "structure": {"cell": {"a": 7.423, "c": 18.18}, "sites": [["Cu", "3a", 0, 0, 0], ["Al", "3a", 0, 0, 0.2502], ["Al", "3a", 0, 0, 0.6331], ["Cr", "9b", 0.1715, 0.8285, 0.4578], ["Se", "3a", 0, 0, 0.383], ["Se", "3a", 0, 0, 0.8677], ["Se", "9b", 0.1576, 0.8424, 0.7124], ["Se", "9b", 0.178, 0.822, 0.2069]], "relaxed_in": "r²SCAN", "starting_structure": "a calculated one, made by putting other elements into a structure from the Materials Project or the Crystallography Open Database and relaxing it with the learned potential PET-OMat"}, "values": {"electronic_permittivity": null, "refractive_index": null, "principal_refractive_indices": null, "birefringence": null, "reflectance_below_the_gap": null, "electronic_polarisability_Å3_per_formula_unit": null, "electronic_permittivity_tensor": null, "born_charges_e": null}, "ground_state": {"method": "r²SCAN", "program": "dft", "energy_above_hull_meV_per_atom": 7, "magnetic_order": "antiferromagnetic"}, "notes_on_the_results": {"notes": ["The numbers that follow are only as calculated, and are too unsure to count as results. The response to a field didn't converge with the k-points of our usual mesh, and a run on a finer one gave no result.", "Electronic permittivity ε∞, with the ions held: 8.67 in the plane of a and b and 8.47 along c, with a mean of 8.60. Well below the gap and above the vibrations, the mean gives a refractive index of 2.933, and the birefringence is 0.034, with the lower index for a field along c.", "Born charges in e, as means over directions, with their range over an element's sites: Cu +0.83, Al +3.02, Cr +1.92, Se −1.93 to −1.06.", "Where the gap without exact exchange is narrow or closed, as it is here, HSE06's electronic permittivity can be far off.", "The remaining notes are on the crystal's structure and ground state.", "Without a U, the gap in r²SCAN of a compound with moments on an open d shell can be several times too narrow."]}, "run_times": {"this_property": ["HSE06 single point (28 atoms, 25 k-points, spin-polarised): 2.2 min on 16 vCPUs (AMD EPYC).", "HSE06 DFPT permittivity and Born charges with their ground state (28 atoms, 25 k-points, spin-polarised): 2.4 h on 32 vCPUs (AMD EPYC).", "PBEsol+U single point (28 atoms, 25 k-points, spin-polarised): 18 s on 4 vCPUs (Intel Xeon 6975P-C).", "PBEsol+U single point (28 atoms, 64 k-points, spin-polarised): 12 s on 16 vCPUs (AMD EPYC).", "PBEsol+U single point with band energies, 2 runs (28 atoms, 64 k-points, spin-polarised): 47 s (bands at 28 k-points) and 65 s (bands at 46 k-points) on 16 vCPUs (AMD EPYC).", "HSE06 DFPT permittivity and Born charges with their ground state, unfinished (28 atoms, 64 k-points, spin-polarised): 10 h on 32 vCPUs (AMD EPYC).", "Together these used 397 vCPU-hours."]}}